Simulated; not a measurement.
{"formula": "ScCu4In", "space_group": "F-43m", "property": "phonon-limited electrical resistivity", "method": {"name": "An attempt at harmonic phonons and their coupling to the electrons by linear response in r²SCAN, without spin–orbit coupling, and then at the Boltzmann equation, whose result our own script scales to the converged plasma energy", "program": "dft"}, "notes": ["The DFT code relaxed the crystal again in r²SCAN, where its volume is the same. Linear response gave its harmonic phonons and their coupling to the electrons, on a mesh that stands for a supercell 12 Å wide. The electrons' smearing of 0.4 eV, with which the phonons were calculated, can hide a weak charge-density wave. For the sums over the Fermi surface, the phonons and their coupling were interpolated onto a much denser mesh."], "caution": "Some of these results are doubtful; see the notes after them.", "structure": {"cell": {"a": 7.014}, "sites": [["Sc", "4a", 0, 0, 0], ["Cu", "16e", 0.6252, 0.6252, 0.6252], ["In", "4c", 0.25, 0.25, 0.25]], "relaxed_in": "r²SCAN", "starting_structure": "a calculated one from the Materials Project"}, "values": {"resistivity_300K_microohm_cm": null}, "ground_state": {"method": "r²SCAN", "program": "dft", "energy_above_hull_meV_per_atom": 0, "magnetic_order": "none"}, "notes_on_the_results": {"notes": ["No value is given. It is a semimetal or a poor metal, with a plasma energy of 1.3 eV in r²SCAN, whose few carriers depend too much on the functional and the mesh.", "The run's numbers follow all the same. They may be far off.", "By the Boltzmann equation, phonons give a perfect crystal 28.9 μΩ cm at 300 K.", "Carriers, in r²SCAN: a plasma energy of 1.33 eV, 0.08 states per eV per atom at the Fermi level, and a root mean square speed of 0.35 × 10⁶ m/s.", "Scattering: λ = 0.05, and λ_tr = 0.06 with each collision counted by how much it turns the current. Half of λ_tr comes from phonons under 14.9 meV. The lifetime, by Drude's formula, is 95.6 fs.", "In μΩ cm, the resistivity is 1207 λ_tr over the square of the plasma energy in eV, times 0.97 for how fully 300 K excites the phonons, and times 0.79 for the rest: the current favours the states that scatter least, and the bands change within kT of the Fermi level. With only the temperature and the phonons' excitation changed, as in Ziman's formula, it rises by 0.356% per K at 300 K, and falls to 5 μΩ cm at 77 K, where that formula errs high. Half of the resistivity at 77 K comes from phonons under 11.7 meV.", "The mean free path, weighted by the current, is 68.2 nm. A square wire 8 nm wide along an edge of the cubic cell would have 156 μΩ cm, if its walls scatter every electron diffusely. Wires in other directions may differ: in our two tests on cubic metals, they gave up to 7% more in NiAl, and about twice as much in ReO₃.", "By Drude's formula, the resistivity is scaled from the plasma energy on the Fermi surface's mesh to the converged one. The mean free path isn't scaled, and its change with the mesh isn't given. With an eighth of the points on the mesh for the Fermi surface, the resistivity comes out 3% lower, and the wire's differs by 11%. The density of states on the mesh for the Fermi surface is 6% below the converged one, so λ is probably about as much too low. The figure that is given for the states at the Fermi level is the converged one, and not the mesh's. The phonons' own mesh wasn't refined. At q = (0.5, 0.5, 0.5) in the reciprocal axes of the cell that is given, where a distortion would double the primitive cell, the phonons are merely interpolated, so an instability there could be missed."], "on_the_method": {"known_error": "In our tests it gave 0.35 to 1.6 times the measured resistivities of 37 compounds, and typically 0.85 times. Those runs had passed the checks that this one failed."}}, "run_times": {"this_property": ["r²SCAN single point, 2 runs (6 atoms): 5 s (5×5×5 k-mesh) and 8 s (1,024 k-points) on 4 vCPUs (AMD EPYC).", "r²SCAN relaxation (6 atoms, 432 k-points, 2 steps): 7 s on 4 vCPUs (AMD EPYC).", "r²SCAN DFPT electron–phonon coupling with its ground state, Boltzmann resistivity and Eliashberg equations (6 atoms, 432 k-points, 16-point q-mesh, 8,192-point fine k- and q-mesh): 39 min on 16 vCPUs (AMD EPYC).", "Together these used 10 vCPU-hours."]}}